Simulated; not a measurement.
{"series": "dissociative adsorption, as the face changes (reaction: Ge₂H₆(g) → Ge₂H₅* + H*; crystal: Ge; cover of the other sites: none)", "what_changes": "the face", "about": "These values are gathered from the members' own records, and the series may have further members that aren't given here. A pair of members is compared in the methods that have both. The methods disagree on it if two put it in opposite orders, each by more than any stated margin, and it's otherwise too close to tell if one is within that margin. Signs are counted likewise. A percentage is null where the mean size is within the margin. Agreement between methods doesn't show that they're right.", "quantities": [{"quantity": "the adsorption energy, in eV", "methods_and_checks": ["Plane-wave PAW DFT on slabs in the DFT code, with no zero-point terms. A learned potential proposed the structures, r²SCAN+rVV10 converged them, and any other method is a single point on those. This sort of step missed our check against measurements. Against 3 measured activation energies of hydrides' and HCl's sticking on Si(001) and Ge(001), with zero-point terms added and the lowest of our mechanisms for each, r²SCAN+rVV10 was off by 0.33 eV on average (98% of their mean size), and too low in each. On the same structures the error was 0.26 eV (77%) in HSE06-D3(BJ), 0.21 eV (62%) in rev-vdW-DF2, 0.19 eV (57%) in RPBE. An apparent activation energy of sticking is only a rough measure of the saddle's energy from the gas. RPBE has no dispersion term, so can put a state that dispersion binds, as it does a large adsorbed molecule, far too high. The methods' agreement is therefore also counted without it."], "members": [{"member": "(001)-2×1, at the two atoms of one dimer (bare Ge and bare Ge)", "r²SCAN+rVV10": -0.61, "HSE06-D3(BJ)": -0.79, "rev-vdW-DF2": -0.51, "RPBE": 0.2}, {"member": "(111)-2×2 with adatoms, at an adatom and the nearest rest atom (bare Ge and bare Ge)", "note": "Its own record lists a doubt. Its reaction energy is for the product in which Ge₂H₅ goes to the Ge rest atom and H to the Ge adatom, and its other values are for a path on which Ge₂H₅ goes to the Ge adatom and H to the Ge rest atom.", "r²SCAN+rVV10": -0.36, "HSE06-D3(BJ)": -0.56, "rev-vdW-DF2": -0.35, "RPBE": 0.19}], "agreement": {"margin": 0.03, "all methods but RPBE": {"on_each_member's_sign": {"agree": 2, "disagree": 0}, "on_each_pair's_order": {"agree": 1, "disagree": 0}}, "all methods": {"on_each_member's_sign": {"agree": 0, "disagree": 2}, "on_each_pair's_order": {"agree": 0, "disagree": 0, "too_close_to_tell": 1}}, "HSE06-D3(BJ) against r²SCAN+rVV10": {"on_each_member's_sign": {"agree": 2, "disagree": 0}, "on_each_pair's_order": {"agree": 1, "disagree": 0}, "mean_difference": -0.19, "mean_absolute_difference_as_percent_of_the_mean_size": 39.2, "mean_absolute_difference_in_changes_between_members_as_percent_of_their_mean_size": 8.0}, "rev-vdW-DF2 against r²SCAN+rVV10": {"on_each_member's_sign": {"agree": 2, "disagree": 0}, "on_each_pair's_order": {"agree": 1, "disagree": 0}, "mean_difference": 0.055, "mean_absolute_difference_as_percent_of_the_mean_size": 11.3, "mean_absolute_difference_in_changes_between_members_as_percent_of_their_mean_size": 36.0}, "RPBE against r²SCAN+rVV10": {"on_each_member's_sign": {"agree": 0, "disagree": 2}, "on_each_pair's_order": {"agree": 0, "disagree": 0, "too_close_to_tell": 1}, "mean_difference": 0.68, "mean_absolute_difference_as_percent_of_the_mean_size": 140.2, "mean_absolute_difference_in_changes_between_members_as_percent_of_their_mean_size": 104.0}}}, {"quantity": "the reaction energy, in eV", "methods_and_checks": ["Plane-wave PAW DFT on slabs in the DFT code, with no zero-point terms. A learned potential proposed the structures, r²SCAN+rVV10 converged them, and any other method is a single point on those. This sort of step missed our check against measurements. Against 3 measured activation energies of hydrides' and HCl's sticking on Si(001) and Ge(001), with zero-point terms added and the lowest of our mechanisms for each, r²SCAN+rVV10 was off by 0.33 eV on average (98% of their mean size), and too low in each. On the same structures the error was 0.26 eV (77%) in HSE06-D3(BJ), 0.21 eV (62%) in rev-vdW-DF2, 0.19 eV (57%) in RPBE. An apparent activation energy of sticking is only a rough measure of the saddle's energy from the gas. RPBE has no dispersion term, so can put a state that dispersion binds, as it does a large adsorbed molecule, far too high. The methods' agreement is therefore also counted without it."], "members": [{"member": "(001)-2×1, at the two atoms of one dimer (bare Ge and bare Ge)", "r²SCAN+rVV10": -1.99, "HSE06-D3(BJ)": -2.13, "rev-vdW-DF2": -1.59, "RPBE": -0.89}, {"member": "(111)-2×2 with adatoms, at an adatom and the nearest rest atom (bare Ge and bare Ge)", "note": "Its own record lists a doubt. In RPBE another of its products lies lower. Its reaction energy is for the product in which Ge₂H₅ goes to the Ge rest atom and H to the Ge adatom, and its other values are for a path on which Ge₂H₅ goes to the Ge adatom and H to the Ge rest atom.", "r²SCAN+rVV10": -1.24, "HSE06-D3(BJ)": -1.52, "rev-vdW-DF2": -0.9, "RPBE": -0.33}], "agreement": {"margin": 0.03, "all methods but RPBE": {"on_each_member's_sign": {"agree": 2, "disagree": 0}, "on_each_pair's_order": {"agree": 1, "disagree": 0}}, "all methods": {"on_each_member's_sign": {"agree": 2, "disagree": 0}, "on_each_pair's_order": {"agree": 1, "disagree": 0}}, "HSE06-D3(BJ) against r²SCAN+rVV10": {"on_each_member's_sign": {"agree": 2, "disagree": 0}, "on_each_pair's_order": {"agree": 1, "disagree": 0}, "mean_difference": -0.21, "mean_absolute_difference_as_percent_of_the_mean_size": 13.0, "mean_absolute_difference_in_changes_between_members_as_percent_of_their_mean_size": 18.7}, "rev-vdW-DF2 against r²SCAN+rVV10": {"on_each_member's_sign": {"agree": 2, "disagree": 0}, "on_each_pair's_order": {"agree": 1, "disagree": 0}, "mean_difference": 0.37, "mean_absolute_difference_as_percent_of_the_mean_size": 22.9, "mean_absolute_difference_in_changes_between_members_as_percent_of_their_mean_size": 8.0}, "RPBE against r²SCAN+rVV10": {"on_each_member's_sign": {"agree": 2, "disagree": 0}, "on_each_pair's_order": {"agree": 1, "disagree": 0}, "mean_difference": 1.0, "mean_absolute_difference_as_percent_of_the_mean_size": 62.2, "mean_absolute_difference_in_changes_between_members_as_percent_of_their_mean_size": 25.3}}}]}